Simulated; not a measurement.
{"formula": "BaIrO3", "space_group": "P6_3mc", "property": "Bader charges", "method": {"name": "r²SCAN, with Bader's analysis of the density", "program": "our DFT code", "known_error": "In our tests on over 100 crystals, our DFT code's and VASP's mean charges of an element differed by 0.01 e in the median, and by about 0.3 e at most, in perchlorates, where our DFT code's match a calculation with all the electrons."}, "notes": ["A Bader charge is not an oxidation state: in a salt it's usually smaller, and in an alloy it also counts how the atoms share the space.", "Our own script averages the atoms' charges, and gives any maximum of the density on a bond between two like atoms of a non-metal or metalloid to those atoms.", "Electrons between the atoms, as in an electride, count as an atom's unless the density has a maximum there.", "The values leave out spin–orbit coupling."], "caution": "The crystal's structure or ground state is in some doubt; see the notes after the results.", "values": {"mean_charges_e": {"Ba": 1.65, "Ir": 1.57, "O": -1.07}, "mean_basin_volumes_Å3": {"Ba": 23.5, "Ir": 11.9, "O": 12.8}}, "structure": {"cell": {"a": 5.777, "c": 5.099}, "sites": [["Ba", "2b", "1/3", "2/3", 0], ["Ir", "2a", 0, 0, 0.1905], ["O", "6c", 0.1573, 0.8427, 0.4395]], "relaxed_in": "r²SCAN", "starting_structure": "a calculated one from the Alexandria database"}, "ground_state": {"method": "r²SCAN", "program": "our DFT code", "energy_above_hull_meV_per_atom": 10, "magnetic_order": "none"}, "notes_on_the_results": {"notes": ["The remaining notes are on the crystal's structure and ground state.", "The crystal lies 10 meV per atom above another structure of this formula, one from our own calculations in space group Pnma."]}, "run_times": {"this_property": ["Our DFT code, r²SCAN single point with Bader charges (10 atoms, 810 k-points): 30 s on 4 vCPUs (AMD EPYC)."]}}